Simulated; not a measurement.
{"material": "amorphous Sb₃₂As₂₈S₄₀", "nominal_atomic_percent": {"As": 28.0, "S": 40.0, "Sb": 32.0}, "how_its_cells_were_made": "A learned potential (a NEP) cooled 6 melts of about 100 atoms (starting temperature 1200 K) at 0.7 K/ps, under 0.3 GPa, and another, PET-MAD, annealed them. VASP, in r²SCAN+rVV10 without spin, then relaxed each glass's atoms and volume at 0 K. The melts were cooled under a load, which was chosen to bring six trial glasses near their measured densities. So fast a quench leaves more disorder than a real glass has, and the composition may really crystallise or unmix.", "cell": "Number 3 of 6. One cell's values scatter about the glass's.", "atoms_in_the_cell": {"As": 28, "S": 40, "Sb": 32}, "structure": {"method": "A learned potential's quench, last relaxed in r²SCAN+rVV10 by our DFT code.", "cubic_cell_side_angstrom": 14.109, "positions_angstrom": {"As": [[1.1, 7.2, 5.97], [7.28, 3.25, 4.69], [7.16, 4.14, 12.05], [10.71, 3.22, 10.91], [9.08, 5.0, 10.6], [9.66, 9.52, 10.5], [4.55, 7.86, 5.27], [10.32, 3.26, 13.4], [9.08, 11.96, 13.52], [9.43, 1.29, 9.83], [9.14, 4.91, 4.99], [3.37, 9.47, 3.83], [1.0, 9.16, 4.44], [12.03, 5.02, 13.95], [13.44, 4.13, 1.68], [6.81, 12.79, 0.07], [12.85, 10.99, 10.12], [13.64, 1.96, 12.13], [11.65, 0.21, 9.52], [1.86, 7.64, 0.84], [11.45, 12.65, 11.33], [4.84, 2.88, 13.61], [0.5, 7.33, 2.81], [4.22, 7.97, 1.48], [13.35, 4.44, 12.0], [7.9, 7.93, 11.21], [9.06, 11.86, 11.07], [11.69, 1.26, 13.5]], "S": [[7.19, 7.2, 2.66], [1.9, 9.35, 9.41], [10.33, 1.99, 2.56], [2.1, 13.45, 5.15], [13.13, 9.75, 11.99], [11.77, 11.07, 1.86], [1.21, 9.78, 0.67], [7.04, 5.61, 13.81], [0.14, 2.4, 5.74], [5.67, 4.99, 10.62], [10.03, 8.26, 13.66], [8.06, 12.95, 7.81], [6.95, 3.64, 2.47], [12.65, 13.29, 4.39], [11.26, 13.02, 7.69], [7.14, 13.88, 4.04], [5.55, 0.71, 9.99], [6.65, 9.68, 7.92], [12.56, 8.59, 7.97], [5.59, 4.33, 5.75], [10.44, 8.13, 3.24], [2.54, 4.52, 7.23], [2.49, 3.19, 10.82], [1.97, 11.97, 12.16], [7.51, 0.84, 0.27], [12.22, 4.94, 3.43], [6.29, 10.51, 3.18], [3.5, 4.51, 0.25], [0.74, 6.17, 9.81], [3.95, 12.61, 2.27], [0.06, 11.09, 6.88], [9.62, 2.42, 7.89], [1.04, 1.74, 13.8], [2.4, 1.17, 8.06], [9.5, 7.33, 7.69], [6.57, 9.17, 12.59], [5.5, 1.04, 6.53], [2.17, 1.81, 2.7], [9.54, 11.48, 5.0], [12.19, 5.11, 7.47]], "Sb": [[7.62, 3.82, 8.73], [7.13, 8.58, 4.71], [1.8, 5.32, 11.96], [13.55, 13.46, 6.68], [11.88, 10.96, 4.32], [4.82, 6.53, 13.37], [9.1, 9.83, 7.93], [7.23, 6.16, 7.1], [9.12, 13.82, 5.74], [5.95, 7.68, 9.33], [4.53, 11.85, 4.53], [12.51, 7.09, 6.02], [8.03, 12.22, 2.5], [11.83, 8.65, 1.26], [0.8, 12.83, 10.23], [9.36, 5.99, 2.53], [5.69, 1.63, 1.77], [5.63, 13.26, 8.06], [1.45, 9.57, 12.29], [2.19, 11.35, 8.11], [2.53, 6.99, 8.32], [11.06, 3.07, 4.64], [1.68, 13.53, 2.68], [4.62, 2.45, 8.42], [11.52, 6.75, 9.24], [0.75, 3.1, 8.08], [12.66, 1.54, 1.84], [2.52, 1.84, 5.25], [8.18, 9.62, 0.33], [3.02, 1.33, 12.36], [1.75, 5.36, 4.15], [4.5, 6.0, 3.33]]}}, "density": {"method": "The volume that VASP's r²SCAN+rVV10 gave after the learned potential's quench.", "known_error": "It was about 4% under the measured density in 32 chalcogenide glasses and films.", "g_per_cm3": 4.3}, "thermal_conductivity": {"method": "Calculated by the harmonic theory of Allen and Feldman, in r²SCAN+rVV10 without spin, by our plane-wave PAW DFT code. That relaxed the cell's atoms again at its volume, to 0.003 eV/Å, and found its force constants by perturbation theory, at 300 eV and Γ. They were interpolated to 4×4×4 wavevectors, with the long-ranged forces of the Born charges. A mode's diffusivity sums its couplings to the others by the heat flux, and we gave that sum's delta function a Gaussian's standard deviation of 0.47 meV, which is four spacings of the lower half of the modes. The modes have Bose–Einstein statistics, and the structure is frozen at every temperature. Anharmonicity, the long free paths of sound waves, any electrons' heat and a film's interfaces are left out.", "known_error": "It usually reads low, and it failed its check on changes. For about 35 chalcogenide glasses and films at room temperature, it gave a median of about 0.75 of the measured value, and 0.6 to 1.15 for eight in ten. Most bulk selenides read about 0.7, as did Ge₂Sb₂Te₅, the best-measured film, while one laboratory's films and two Te-rich glasses mostly read high. It followed the changes among bulk Ge–Ga–Se glasses, but among like tellurides it did worse than assuming none. Other temperatures are unchecked, and many such glasses soften or crystallise below 600 K.", "at_300_k_w_per_m_k": 0.166, "along_x_y_and_z_at_300_k_w_per_m_k": [0.158, 0.161, 0.18], "by_temperature_w_per_m_k": {"100 K": 0.143, "150 K": 0.155, "200 K": 0.161, "250 K": 0.165, "300 K": 0.166, "400 K": 0.168, "500 K": 0.169, "600 K": 0.17}}, "dielectric_response": {"method": "Perturbation theory in r²SCAN+rVV10 by our DFT code, on one shifted k-point, with the ions' part from the harmonic modes at Γ. One soft mode can dominate that part in a cell.", "known_error": "These weren't checked against measurements, and defect levels in a quenched cell's gap can inflate them. In 99 chalcogenide cells the electronic constant was a median 6% above that of a method in VASP, and the static one 9%.", "electronic_dielectric_constant": 10.2, "static_dielectric_constant": 17.9, "mean_born_charges_e": {"As": 0.1, "S": -2.1, "Sb": 2.54}}, "run_times": ["r²SCAN+rVV10 relaxation, perturbation theory with a field and Allen–Feldman sums in our DFT code (100 atoms): 751 s on 16 vCPUs (AMD EPYC)."]}